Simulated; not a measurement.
{"formula": "Ti2Pd3", "space_group": "C2/m", "property": "electric field gradients and quadrupole couplings", "method": {"name": "r²SCAN", "program": "our DFT code", "known_error": "In our tests on 74 crystals, none a known magnet or with a U, 83 quadrupole couplings lay typically 10% from the measured ones, but small ones can be far off, and in four salts with nearly degenerate d orbitals Fe's Mössbauer splittings were mostly 1.6 to 3 times too large."}, "notes": ["The gradients are for atoms at rest. Vzz is the tensor's principal value of largest size. A coupling is the size of eQVzz/h, for the isotope's tabulated quadrupole moment Q (Stone, IAEA, INDC(NDS)-0833, 2021). A site's number counts its element's sites in the structure's order.", "The gradients are those of the magnetic state, whose order, uneven filling of the orbitals or slight distortion can give a site a gradient or an asymmetry that the structure's symmetry forbids. Where it makes a site's atoms differ, the largest is given. An NQR line leaves out the hyperfine field of that order, which would split it."], "caution": "Some of these results are doubtful; see the notes after them.", "structure": {"cell": {"a": 8.787, "b": 3.88, "c": 6.121, "beta": 132.84}, "sites": [["Ti", "4i", 0.4263, 0, 0.2124], ["Pd", "2a", 0, 0, 0], ["Pd", "4i", 0.1988, 0, 0.6125]], "relaxed_in": "r²SCAN", "starting_structure": "a calculated one from the Alexandria database"}, "values": {"sites": {"Ti": {"Vzz_1e21_V_per_m2": -0.29, "asymmetry": 0.19, "Vzz_axis": "along c", "isotope": "49Ti", "quadrupole_coupling_size_MHz": 1.71, "highest_NQR_line_MHz": 0.365}, "Pd1": {"Vzz_1e21_V_per_m2": -11.2, "asymmetry": 0.42, "isotope": "105Pd", "quadrupole_coupling_size_MHz": 178, "highest_NQR_line_MHz": 51.7}, "Pd2": {"Vzz_1e21_V_per_m2": -2.38, "asymmetry": 0.31, "isotope": "105Pd", "quadrupole_coupling_size_MHz": 37.9, "highest_NQR_line_MHz": 11.2}}}, "ground_state": {"method": "r²SCAN", "program": "our DFT code", "energy_above_hull_meV_per_atom": 34, "magnetic_order": "ferromagnetic", "kind_of_order_is_decided_in_this_method": false}, "notes_on_the_results": {"notes": ["The gradient at Pd1 and Pd2 is what is left of large parts that cancel. In our repeats of gradients over 0.3 × 10²¹ V/m² that passed our other checks, our DFT code's and VASP's sizes differed by over a quarter at 3 of 36 sites of Pd and 12 of 55 of Pt.", "At Pd1 and Pd2, a coarser mesh of k-points may change the gradient by up to a quarter, or by 0.04 × 10²¹ V/m² where it is small.", "The remaining notes are on the crystal's structure and ground state.", "The crystal lies 34 meV per atom above another structure of this formula, a measured one (COD 1522188) in space group Cmcm.", "The magnetic order is undecided, since the lowest states are too close to rank with confidence. DFT often gives a metal weak moments that the real one lacks, so this one's may not be real."]}, "run_times": {"this_property": ["Our DFT code, r²SCAN single point with electric field gradients, 2 runs (5 atoms, spin-polarised): 38 s (2,592 k-points) and 2.9 min (5,400 k-points) on 16 vCPUs (AMD EPYC)."]}}